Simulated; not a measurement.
{"formula": "ZrGeO4", "space_group": "I4_1/a", "property": "surface energy and band edges", "of": {"face": "(1 0 1)", "termination": "ZrO, with O at 0.30 Å beneath it as cut"}, "method": {"name": "r²SCAN on a slab, with HSE06 for the band edges that are marked so", "program": "dft", "known_error": "In our tests on ten faces, ionisation energies were on average 0.4 eV off in HSE06 and 0.8 in r²SCAN, and up to 1.1 and 1.7 too low (MgO), and seven faces' affinities 0.3 and 0.4 eV off on average, and up to 0.9 and 1.2; the surface energy is untested."}, "notes": ["The band edges are the crystal's own, and leave out the face's states in the gap.", "The cut breaks 21.1 Zr–O (2.14 to 2.28 Å) bonds per nm², for the two new faces together.", "The slab is bare and stoichiometric. A learned potential (PET-OMat) chose its cut and starting positions, from which r²SCAN relaxed it, with its middle held. A reconstruction may have been missed.", "The remaining notes are on the crystal's structure and ground state.", "The gap in r²SCAN is typically 20 to 30% too narrow, by our tests."], "values": {"surface_energy_J_per_m2": 1.71, "ionisation_energy_eV": 6.79, "electron_affinity_eV": 2.19, "ionisation_energy_hse06_eV": 7.55, "electron_affinity_hse06_eV": 1.77, "gap_at_face_eV": 4.13, "filled_surface_states_above_valence_top_eV": 0.46, "tensile_surface_stress_averaged_over_directions_N_per_m": 1.0, "outer_atoms_move_out_from_slab_middle_A": {"Zr": -0.3, "O": 0.24}}, "structure": {"origin_choice": 2, "cell": {"a": 4.873, "c": 10.594}, "sites": [["Zr", "4a", 0, 0.25, 0.125], ["Ge", "4b", 0, 0.25, 0.625], ["O", "16f", 0.1721, 0.0165, 0.2934]], "relaxed_in": "r²SCAN", "starting_structure": "a measured one from the Crystallography Open Database", "slab": {"atoms": 60, "thickness_A": 22.1, "surface_cell": {"a": 4.87, "b": 6.32, "gamma": 112.7}}}, "ground_state": {"method": "r²SCAN", "program": "dft", "energy_above_hull_meV_per_atom": 0, "magnetic_order": "none"}, "notes_on_the_results": {"notes": ["Another cut of this face gives 1.73 J/m²."]}, "run_times": {"this_property": ["The learned potential PET-OMat, first guess at the structure, which DFT may not use (12 atoms): 11 s on 4 vCPUs (AMD EPYC).", "The learned potential PET-OMat, screening and relaxations of candidate slabs, 3 runs (at most 128 atoms): from 80 s (1 face) to 6.5 min (12 faces) on 16 vCPUs (AMD EPYC), summing to 9.6 min.", "r²SCAN relaxation in a fixed cell, 8 runs (cell with vacuum): from 27 s (36 atoms, 12 k-points, 5 steps) to 3.9 min (60 atoms, 12 k-points, 6 steps) on 16 vCPUs, summing to 15 min.", "r²SCAN single point, 8 runs: from 3 s (12 atoms, 5×5×5 k-mesh) to 15 s (24 atoms, 25 k-points, cell with vacuum) on 4 vCPUs (AMD EPYC), summing to 71 s.", "r²SCAN single point, 7 runs (cell with vacuum): from 10 s (36 atoms, 25 k-points) to 28 s (60 atoms, 16 k-points) on 16 vCPUs (AMD EPYC), summing to 2.1 min.", "r²SCAN single point with band energies, 4 runs (cell with vacuum): from 23 s (36 atoms, 25 k-points, bands at 38 k-points) to 1.9 min (60 atoms, 16 k-points, bands at 20 k-points) on 16 vCPUs, summing to 4.0 min.", "r²SCAN single point with band energies, 2 runs (12 atoms, bands at 1 k-point): 3 s (4×4×4 k-mesh) and 3 s (75 k-points) on 4 vCPUs (AMD EPYC).", "HSE06 single point with band energies (12 atoms, 4×4×4 k-mesh, bands at 4 k-points): 21 s on 16 vCPUs (AMD EPYC).", "HSE06 single point, 4 runs (cell with vacuum): from 43 s (24 atoms, 9 k-points) to 3.1 min (36 atoms, 6 k-points) on 16 vCPUs, summing to 7.7 min.", "Together these used 10 vCPU-hours.", "These runs were for 4 cuts of its faces together."]}}